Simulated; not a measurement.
{"formula": "HfZrZn", "space_group": "I4mm", "property": "relaxed structure and formation energy", "method": {"name": "r²SCAN", "program": "dft", "known_error": "On alloys and other crystals with few anions or none in our tests, it missed measured formation enthalpies by 0.05 eV per atom and volumes by 1.5% on average. Its competing phases and elements may have used any of our builds. Put on one zero, their energies agreed within 0.13 meV per atom in nine of ten, but about one magnetic run in fifty ended in another state."}, "notes": ["A learned potential took the relaxation's first steps, and DFT finished it. No distortion of lower symmetry was looked for, except any that an order of spins or orbitals brings, so the crystal may be unstable against one.", "The values with spin–orbit coupling rest on a further run, with no atom moved. All the others leave it out.", "The hull is built from a list of measured and predicted phases of these elements, in the same method. Most of those were relaxed by a learned potential and then loosely by DFT, which in a few left the potential's cell as it was.", "In our tests the cohesive energies of 22 transition metals missed by 0.4 eV per atom on average, and a compound carries its elements' errors in proportion.", "The states at the Fermi level are averaged over about 0.1 eV.", "The formation energy is relative to hcp Hf, ω-Zr (lower in r²SCAN than its usual form) and hcp Zn.", "Our list of phases has no other structure of this formula, so none was compared."], "structure": {"cell": {"a": 3.26, "c": 11.277}, "sites": [["Hf", "2a", 0, 0, 0], ["Zr", "2a", 0, 0, 0.3145], ["Zn", "2a", 0, 0, 0.6536]], "relaxed_in": "r²SCAN", "before_relaxation": {"source": "a calculated one from the Alexandria database", "space_group": "I4mm", "cell": {"a": 3.269, "c": 11.349}, "sites": [["Hf", "2a", 0, 0, 0], ["Zr", "2a", 0, 0, 0.3161], ["Zn", "2a", 0, 0, 0.6549]]}}, "values": {"formation_energy_eV_per_atom": -0.199, "energy_above_hull_meV_per_atom": 17, "cohesive_energy_eV_per_atom": 4.71, "band_gap_eV": 0.0, "states_at_fermi_level_per_eV_per_atom": 0.72, "unenhanced_sommerfeld_coefficient_mJ_per_K2_per_mol_of_atoms": 1.7, "density_g_per_cm3": 9.29, "volume_Å3_per_atom": 19.97, "magnetic_order": "none", "formation_energy_with_spin_orbit_eV_per_atom": -0.2, "band_gap_with_spin_orbit_eV": 0.0, "states_at_fermi_level_with_spin_orbit_per_eV_per_atom": 0.73, "dimensions_of_bonding": 3, "is_polar": true, "nearest_neighbours_Å": {"Hf–Zn": 2.88, "Zr–Zn": 2.93}, "neighbours": {"Hf": "4 Zn at 2.88 Å, 5 Zr (4 at 3.11 and 1 at 3.55 Å) and 4 Hf at 3.26 Å", "Zr": "4 Zn at 2.93 Å, 5 Hf (4 at 3.11 and 1 at 3.55 Å) and 4 Zr at 3.26 Å", "Zn": "4 Hf at 2.88 Å, 4 Zr at 2.93 Å and 4 Zn at 3.26 Å"}, "lowest_mixture_of_other_formulas": [{"formula": "Hf2Zn", "space_group": "I4/mmm", "share_of_atoms": 0.4, "formation_energy_eV_per_atom": -0.202, "structure_is_from": "the Materials Project"}, {"formula": "ZrZn", "space_group": "Pm-3m", "share_of_atoms": 0.4, "formation_energy_eV_per_atom": -0.322, "structure_is_from": "the Materials Project"}, {"formula": "HfZr2", "space_group": "P6/mmm", "share_of_atoms": 0.2, "formation_energy_eV_per_atom": -0.03, "structure_is_from": "OQMD"}], "energy_above_that_mixture_meV_per_atom": 17}, "notes_on_the_results": {"notes": ["No lower state came from starting with parallel or opposed spins."]}, "run_times": {"relaxation_and_ground_state": ["The learned potential PET-MAD, first guess at the structure, which DFT may not use (3 atoms): 12 s on 4 vCPUs (Intel Xeon).", "r²SCAN single point, 14 runs: from 6 s (3 atoms, 512 k-points, light settings) to 29 s (6 atoms, 288 k-points, spin-polarised, light settings) on 4 vCPUs (AMD EPYC), summing to 2.9 min.", "r²SCAN relaxation (3 atoms, 800 k-points, 5 steps): 14 s on 4 vCPUs (AMD EPYC).", "r²SCAN relaxation (3 atoms, 3,456 k-points, 5 steps): 15 s on 16 vCPUs (AMD EPYC).", "r²SCAN single point with band energies (3 atoms, 800 k-points, bands at 278 k-points): 16 s on 4 vCPUs (AMD EPYC).", "r²SCAN single point with density of states (3 atoms, 3,087 k-points): 21 s on 4 vCPUs (AMD EPYC).", "r²SCAN+SOC single point with density of states (3 atoms, 3,087 k-points): 18 s on 16 vCPUs (AMD EPYC).", "Together these used 24 vCPU-minutes."]}}